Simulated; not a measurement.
{"formula": "YScHf2As4", "space_group": "P2/m", "property": "optical response and colour of a metal", "method": {"name": "r²SCAN", "program": "dft", "known_error": "In our tests on 21 metals, its reflectance near 633 nm missed the measured one by 4 percentage points in the median, but by 19 to 28 in copper, TiN and AuAl₂, and in an earlier test by 38 in VN."}, "notes": ["The spectrum is that of independent particles, without local fields or spin–orbit coupling. The free electrons' damping isn't calculated, but taken as 0.1 eV. The transitions between bands are smeared by 0.1 eV, and their lifetimes, which would smooth peaks and dips, are left out.", "A reflectance is a flat surface's at normal incidence, and the colour is that of its mirror reflection in daylight. They and ε are means over polarisations. The film is free-standing and has that mean ε, and the sunlight is AM1.5G. The sphere is far smaller than the wavelength, and a value for a range is a mean over photon energy. The dip is the lowest clear local minimum from 390 to 750 nm, and its place is only rough.", "The lowest plasmon is taken as the first energy at which ε₁ rises through zero with an ε₂ under 2, or under 5 if that zero is sharp. The strongest peak of energy loss can lie far higher. Over 8 eV ε₁ often grazes zero, so the plasmon can be many eV wide, and another zero could have counted. Its energy hasn't been tested against measurement."], "structure": {"cell": {"a": 6.734, "b": 3.888, "c": 6.792, "beta": 109.34}, "sites": [["Y", "1a", 0, 0, 0], ["Sc", "1e", 0.5, 0.5, 0], ["Hf", "1f", 0, 0.5, 0.5], ["Hf", "1g", 0.5, 0, 0.5], ["As", "2m", 0.2536, 0, 0.7422], ["As", "2n", 0.2602, 0.5, 0.2623]], "relaxed_in": "r²SCAN", "starting_structure": "a calculated one from the Alexandria database"}, "values": {"unscreened_plasma_energy_of_free_electrons_eV": 4.89, "least_unscreened_plasma_energy_over_polarisations_eV": 4.65, "polarisation_of_plasmon_and_onset": "none, as they are those of the mean ε", "lowest_plasmon_eV": 18.24, "interband_onset_eV": null, "reflectance_percent": {"450 nm": 39, "550 nm": 35, "633 nm": 33, "650 nm": 32}, "permittivity_at_633_nm": {"ε1": 6.2, "ε2": 8.3}, "dip_in_reflectance": {"wavelength_nm": 740, "reflectance_percent": 31}, "interband_ε2": {"0.5 eV": 12, "0.75 eV": 8.9, "1 eV": 6.0, "1.25 eV": 6.0, "1.5 eV": 6.5, "2 eV": 8.1, "3 eV": 10, "5 eV": 11}, "colour_CIELAB": {"L*": 66, "a*": -1, "b*": -5, "C*": 5}, "sunlight_absorbed_by_an_opaque_piece_percent": 54, "daylight_through_a_10_nm_film_percent": 42, "width_of_hyperbolic_range_eV": 0.0, "absorption_of_a_small_sphere_in_water_um2_per_um3": {"400 to 700 nm": 13, "700 to 1350 nm": 13}, "mean_interband_ε2_from_800_to_2500_nm": 7.6}, "ground_state": {"method": "r²SCAN", "program": "dft", "energy_above_hull_meV_per_atom": 26, "magnetic_order": "none"}, "notes_on_the_results": {"notes": ["The free electrons' plasma energy is 4.89 eV (5.0 at 6° from a, 5.0 along b and 4.6 nearly perpendicular to the ab plane). The mean ε₁ first rises through zero at 1.39 eV, but with an ε₂ of 7.2 that is too damped to count as a plasmon. The lowest zero that is sharp, or has little loss, is the plasmon at 18.24 eV.", "Up to 8 eV, the mean ε₂ of the transitions between bands has a local peak of 12 at 2.7 eV. It is already over 1 at 0.3 eV, the lowest energy that is looked at, so no onset is given. A clear window, in which it stays under 1 just above the plasmon, is looked for only where the plasmon lies under 5 eV.", "Between 0.5 and 5 eV, a small sphere of it in water absorbs with its most prominent peak at 1.28 eV, where its cross-section for each volume is 19 μm² per μm³ and ε is −2.8 + 6.9i for the polarisation that absorbs most. By 5 eV that cross-section has risen further, to 42. The sphere's plasmon needs ε₁ near −3.5 and a small ε₂.", "From 5.25 eV to 5.67 eV, ε₁ is negative for one polarisation and positive for another. But to count as hyperbolic it has to be larger in size than ε₂ in both, and no such range is 0.05 eV wide. Within that stretch it comes nearest at 5.54 eV, where ε is −0.72 + 10i along b and 0.74 + 10i at 28° from a."]}, "run_times": {"this_property": ["r²SCAN single point with independent-particle optics (8 atoms, 336 k-points, 84-point k-mesh for the optics, 137 bands, k·p interpolation between the k-points): 1.7 min on 4 vCPUs (AMD EPYC)."]}}